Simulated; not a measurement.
{"material": "amorphous Si₅₇B₂₅P₁₈ oxide", "nominal_atomic_percent": {"B": 8.43, "O": 66.27, "P": 6.07, "Si": 19.22}, "how_its_cells_were_made": "The learned potential PET-MAD-S 1.6 cooled 6 melts of about 99 atoms (starting temperature 4400 to 4500 K) at 120 K/ps, with its pressure corrected to DFT's, to 45% of their starting temperature, and then to 300 K in a few ps. VASP, in r²SCAN+rVV10 without spin, then relaxed each glass's atoms and volume at 0 K. Springs kept the hot anions from pairing. So fast a quench leaves more disorder than a real glass has, and the composition may really crystallise or unmix.", "cell": "Number 1 of 6. One cell's values scatter about the glass's.", "atoms_in_the_cell": {"B": 8, "O": 65, "P": 6, "Si": 19}, "structure": {"method": "A learned potential's quench, last relaxed in r²SCAN+rVV10 by our DFT code.", "cubic_cell_side_angstrom": 11.305, "positions_angstrom": {"B": [[6.74, 2.02, 6.12], [0.62, 8.12, 11.24], [10.36, 2.21, 7.09], [7.29, 10.41, 3.56], [6.97, 9.45, 9.78], [0.4, 8.93, 9.0], [7.7, 11.1, 5.93], [11.08, 2.64, 9.36]], "O": [[5.39, 2.02, 6.18], [0.03, 7.62, 1.06], [3.18, 0.91, 6.9], [9.33, 10.94, 9.43], [2.64, 0.83, 2.54], [9.16, 4.6, 4.26], [6.62, 6.41, 10.69], [7.74, 6.65, 3.88], [4.43, 7.7, 0.4], [4.75, 8.13, 8.92], [7.35, 3.12, 5.58], [9.94, 2.77, 5.92], [7.65, 11.26, 4.57], [3.66, 10.19, 11.1], [8.06, 1.84, 9.37], [3.26, 3.5, 6.81], [7.8, 4.29, 11.0], [5.44, 6.96, 4.44], [9.67, 3.26, 1.2], [9.14, 7.58, 7.26], [6.6, 7.35, 1.79], [11.17, 3.59, 10.33], [6.59, 9.04, 11.02], [2.96, 1.45, 11.27], [7.42, 0.94, 6.64], [1.06, 7.99, 8.29], [10.74, 3.06, 8.1], [11.15, 8.62, 10.23], [0.35, 5.02, 1.1], [5.13, 10.23, 7.38], [7.5, 8.63, 8.87], [2.82, 7.78, 4.01], [2.99, 9.83, 8.09], [7.09, 10.92, 2.31], [10.4, 0.85, 7.24], [8.63, 5.86, 9.29], [1.97, 8.16, 11.08], [4.29, 0.64, 9.27], [8.69, 5.01, 6.79], [3.3, 10.23, 4.31], [6.41, 4.63, 8.89], [6.9, 10.82, 9.48], [3.22, 2.19, 4.59], [0.03, 1.32, 9.63], [9.68, 6.16, 2.39], [4.08, 8.12, 6.47], [8.06, 9.93, 6.56], [5.16, 1.29, 3.21], [7.22, 2.31, 1.5], [0.81, 6.32, 3.31], [2.25, 5.77, 7.6], [3.43, 2.96, 2.19], [6.64, 7.63, 6.65], [4.76, 5.63, 6.59], [4.91, 8.78, 2.96], [0.87, 7.11, 5.81], [10.93, 5.87, 7.88], [5.48, 0.69, 0.4], [2.64, 5.39, 5.03], [2.74, 9.17, 2.0], [7.7, 4.7, 2.27], [0.87, 2.47, 1.23], [0.29, 10.18, 8.49], [8.1, 0.34, 0.14], [7.22, 9.08, 3.83]], "P": [[4.26, 8.92, 7.79], [3.77, 1.74, 3.21], [8.07, 0.47, 9.88], [7.27, 5.26, 9.87], [3.46, 9.09, 3.41], [8.53, 5.58, 3.23]], "Si": [[0.93, 6.68, 7.39], [3.26, 8.79, 0.49], [4.14, 0.4, 10.87], [9.33, 6.07, 7.82], [10.69, 0.16, 8.68], [3.24, 5.08, 6.52], [5.29, 7.04, 6.02], [6.88, 0.74, 1.2], [2.37, 1.97, 1.35], [6.04, 7.62, 0.3], [3.81, 2.17, 6.11], [3.89, 11.22, 7.91], [6.31, 7.83, 3.34], [7.82, 8.52, 7.29], [11.15, 3.57, 0.63], [8.09, 3.58, 1.11], [1.78, 6.68, 4.54], [8.77, 3.86, 5.69], [11.26, 6.31, 1.97]]}}, "density": {"method": "The volume that VASP's r²SCAN+rVV10 gave after the learned potential's quench.", "known_error": "It was 4% from the measured density (root mean square) in 45 oxide glasses and dense films.", "g_per_cm3": 2.12}, "thermal_conductivity": {"method": "Calculated by the harmonic theory of Allen and Feldman, in r²SCAN+rVV10 without spin, by our plane-wave PAW DFT code. That relaxed the cell's atoms again at its volume, to 0.003 eV/Å, and found its force constants by perturbation theory, at 500 eV and Γ. They were interpolated to 4×4×4 wavevectors, with the long-ranged forces of the Born charges. A mode's diffusivity sums its couplings to the others by the heat flux, and we gave that sum's delta function a Gaussian's standard deviation of 1.6 meV, which is four spacings of the lower half of the modes. The modes have Bose–Einstein statistics, and the structure is frozen at every temperature. Anharmonicity, the long free paths of sound waves, any electrons' heat and a film's interfaces are left out.", "known_error": "It usually reads low, and it failed its check on films. For about 55 bulk oxide glasses at room temperature, it gave a median 0.8 of the measured value, and 0.65 to 1.1 for eight in ten. About a quarter of those were measured as diffusivities, which we multiplied by our own heat capacities. For 19 oxide and nitride films the median was 0.8 too, but that range was 0.5 to 1.6, and it predicted the changes between one laboratory's films no better than assuming none. In–Zn and In–Ga–Zn oxides read 0.45 to 0.75, and no oxide of Hf or Zr could be checked. Other temperatures are nearly unchecked, and the cold values can be much lower still, as Si₃N₄'s was at 100 K.", "at_300_k_w_per_m_k": 0.759, "along_x_y_and_z_at_300_k_w_per_m_k": [0.63, 0.784, 0.862], "by_temperature_w_per_m_k": {"100 K": 0.397, "150 K": 0.534, "200 K": 0.631, "250 K": 0.703, "300 K": 0.759, "400 K": 0.838, "500 K": 0.889, "600 K": 0.925}}, "dielectric_response": {"method": "Perturbation theory in r²SCAN+rVV10 by our DFT code, on a shifted 2×2×2 mesh, with the ions' part from the harmonic modes at Γ. One soft mode can dominate that part in a cell.", "known_error": "These weren't themselves checked against measurements. In 356 oxide cells both constants were a median 2% above those of a method in VASP, whose static constant erred by about 25% against measured oxides. That one was 1.6 to 1.8 times too high for five of nine films with much La or Zr, and only 0.4 to 0.6 of the four highest measured constants, those of Nb₂O₅, SrTa₂O₆, LaLuO₃ and a bismuth borate.", "electronic_dielectric_constant": 2.12, "static_dielectric_constant": 3.84, "mean_born_charges_e": {"B": 2.26, "O": -1.55, "P": 3.27, "Si": 3.31}}, "run_times": ["r²SCAN+rVV10 relaxation, perturbation theory with a field and Allen–Feldman sums in our DFT code (98 atoms): 376 s on 16 vCPUs (AMD EPYC)."]}